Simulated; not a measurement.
{"material": "amorphous Si₈₆Mg₁₄ oxide", "family": "silicate glasses and oxynitrides", "design": {"base": "Si", "second": "Mg", "second_percent": 14, "third": null, "third_percent": 0, "fourth": null, "fourth_percent": 0, "nitrogen": 0}, "nominal_atomic_percent": {"Mg": 4.9, "O": 65.03, "Si": 30.07}, "method": "The learned potential PET-MAD-S 1.6 cooled 6 melts of about 100 atoms (starting temperature 4300 to 4500 K) at 94 to 98 K/ps, with its pressure corrected to DFT's, to 45% of their starting temperature, and then to 300 K in a few ps. r²SCAN+rVV10 then relaxed each glass's atoms and volume at 0 K. Springs kept the hot anions from pairing. So fast a quench leaves more disorder than a real glass has, and the composition may really crystallise or unmix. VASP then calculated the cells in r²SCAN+rVV10 at one k-point, without spin. A cell counts as relaxed if no force is over 0.15 eV/Å. A learned potential proposes how the ions follow a strain or a field, and directions in which it slides are pinned. That can leave one cell's modulus a fifth too high. The moduli are Voigt's averages, an upper bound. Neighbours are counted within 1.32 times the cation's usual distance to its three nearest anions, and their means are over the cations. The mean bond length averages each kind of bond's median. The formation energy is from the elements' crystals and molecules, whose runs had their own cutoff and k-meshes, with no correction. The electrons' responses are plain r²SCAN's. The spectrum is of independent electrons on a finer mesh, with the empty bands raised by HSE06's shift. Tauc's line is fitted where α is 30,000 to 200,000 per cm, and no gap is given where it ends well below the cells' lowest transitions. The index is at 633 nm, from ε∞ in a finite field, with that spectrum's dispersion.", "check_against_measurements": {"summary": "Against measurements on dense films and bulk glasses of oxides and oxynitrides, this method's mean error, and its root-mean-square error in a change, were: density 1% low and 5% (45 cases); Young's modulus 18% low and 21% (29 cases); index 1% high and 3% (34 cases); dielectric constant κ 3% low and 37% (76 cases); Tauc gap 13% low and 23% (31 cases, and 1 with no value). Over amorphous materials of all sorts, they were 1% high and 2% for 50 bond lengths, and 1% high and 13% for 53 coordination numbers. No formation energy or thermal conductivity was compared.", "properties": {"density": {"bar": "met", "least_change_taken_as_resolved": "12%"}, "Young's modulus": {"bar": "missed, with an error in a change of 21% (23% among films), against a bar of 11% and 64% for predicting no change", "least_change_taken_as_resolved": "26%"}, "refractive index": {"bar": "missed, with an error in a change of 4.1% among films, against a bar of 3.5% and 19% for predicting no change", "least_change_taken_as_resolved": "7%"}, "dielectric constant κ": {"bar": "missed, with an error in a change of 37% (45% among films), against a bar of 15% and 90% for predicting no change", "least_change_taken_as_resolved": "57%"}, "Tauc gap": {"bar": "missed, with an error in a change of 23%, against a bar of 9% and 39% for predicting no change", "least_change_taken_as_resolved": "26%"}, "mean bond length": {"bar": "missed, with an error in a change of 2.7% among films, against a bar of 2% and 22% for predicting no change", "least_change_taken_as_resolved": "4%"}, "mean coordination number": {"bar": "missed, with an error in a change of 13% (15% among films), against a bar of 10% and 69% for predicting no change", "least_change_taken_as_resolved": "17%"}}}, "density_g_per_cm3": {"mean": 2.323, "standard_error": 0.015, "cells": 6}, "youngs_modulus_gpa": {"mean": 68.215, "standard_error": 3.534, "cells": 6}, "refractive_index": {"mean": 1.488, "standard_error": 0.004, "cells": 4}, "static_dielectric_constant": {"mean": 4.46, "standard_error": 0.057, "cells": 4}, "tauc_gap_ev": {"mean": 6.977, "standard_error": 0.049, "cells": 4}, "mean_coordination": {"mean": 4.062, "standard_error": 0.011, "cells": 6}, "mean_bond_length_angstrom": {"mean": 1.681, "standard_error": 0.004, "cells": 6}, "formation_energy_ev_per_atom": {"mean": -2.947, "standard_error": 0.006, "cells": 6}, "reuss_lower_bound_on_youngs_modulus_gpa": 59.105, "neighbours": {"Mg": {"O": {"number": 4.433, "median_distance_angstrom": 2.004}}, "O": {"Mg": {"number": 0.341, "median_distance_angstrom": 2.004}, "Si": {"number": 1.846, "median_distance_angstrom": 1.621}}, "Si": {"O": {"number": 4.0, "median_distance_angstrom": 1.621}}}, "spectrum": {"note": "Near and below the gap it includes the defect states that so fast a quench leaves.", "photon_energy_ev": [6.0, 6.5, 7.0, 7.5, 8.0, 8.5, 9.0, 9.5, 10.0], "epsilon_2": [0.006, 0.02, 0.054, 0.096, 0.149, 0.273, 0.461, 0.691, 0.906]}, "notes_on_the_results": {"remarks": ["HSE06's highest filled and lowest empty levels at Γ, which may be a defect's, lie 6.11, 5.33, 5.71, 5.71 eV apart in the cells. It puts the six levels on each side of the gap 1.12 eV further apart, on average, than r²SCAN does.", "Tauc's line is fitted to the cells' mean r²SCAN spectrum of independent electrons, raised by that much, where α is 30,000 to 200,000 cm⁻¹. α first reaches 10,000 cm⁻¹ at 6.95 eV and 100,000 cm⁻¹ at 8.85 eV.", "The cells' own indices are 1.500, 1.481, 1.487, 1.484, and those cells' mean density is 2.312 g/cm³."]}, "run_times": ["melt and quench on the learned potential PET-MAD-S 1.6, 6 runs (100 atoms): 2,757 to 3,868 s each on 4 vCPUs (Intel Xeon).", "r²SCAN+rVV10 relaxation in VASP, 6 runs (100 atoms): 273 to 364 s each on 16 vCPUs (AMD EPYC, Intel Xeon).", "r²SCAN response to a field in VASP, 4 runs (100 atoms): 958 to 1,609 s each on 16 vCPUs (AMD EPYC, Intel Xeon).", "r²SCAN response to a field in VASP (again, by damped steps, as the Born charges had missed their sum rule), 3 runs (100 atoms): 1,329 to 2,135 s each on 16 vCPUs (AMD EPYC).", "r²SCAN+rVV10 force constants in VASP, 4 runs (100 atoms): 451 to 747 s each on 16 vCPUs (AMD EPYC, Intel Xeon).", "r²SCAN+rVV10 elastic constants in VASP, 6 runs (100 atoms): 650 to 953 s each on 16 vCPUs (AMD EPYC, Intel Xeon).", "HSE06 levels in VASP, 4 runs (100 atoms): 122 to 197 s each on 16 vCPUs (AMD EPYC, Intel Xeon).", "r²SCAN optical spectrum in VASP, 4 runs (100 atoms): 423 to 802 s each on 16 vCPUs (AMD EPYC, Intel Xeon)."]}